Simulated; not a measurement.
{"formula": "BaCu(CO3)F2", "space_group": "Pbcm", "property": "electronic permittivity and Born charges", "method": {"name": "HSE06 perturbation theory, with the ions held, on the structure from r²SCAN, in its magnetic order", "program": "dft", "known_error": "In our tests of HSE06 on 15 magnetic insulators, beside four in which it gave no value or didn't finish, the electronic permittivity was typically 6% from the measured one, and no crystal's mean error was much over 10%, except in two compounds of Eu, whose values were 20 and 51% too high."}, "notes": ["The indices and the reflectance, at normal incidence, hold well below the gap and above the vibrations, and the polarisability is by Clausius and Mossotti's relation. A single permittivity is a mean over directions, and the single index and the reflectance follow from the mean electronic permittivity. The principal indices are listed lowest first, and the birefringence is their spread.", "Tensors have x along a and y in the plane of a and b, and a Born tensor is that of the atom at its site's listed position, with a row for each direction of the field. An element's sites are numbered in the structure's order.", "The structure's stability wasn't tested in HSE06.", "The remaining notes are on the crystal's structure and ground state.", "r²SCAN can choose the wrong magnetic order, or give one to a crystal that really has none."], "caution": "Some of these results are doubtful; see the notes after them.", "values": {"electronic_permittivity": 2.83, "refractive_index": 1.68, "principal_refractive_indices": [1.611, 1.687, 1.743], "birefringence": 0.133, "reflectance_below_the_gap": 0.065, "electronic_polarisability_Å3_per_formula_unit": 9.01, "electronic_permittivity_tensor": [[2.84, 0, 0], [0, 3.04, 0], [0, 0, 2.6]], "born_charges_e": [{"site": "Ba", "mean": 2.76, "tensor": [[2.76, 0, 0], [0, 2.75, -0.03], [0, -0.02, 2.77]]}, {"site": "Cu", "mean": 2.09, "tensor": [[1.97, -0.25, 0], [-0.23, 2.2, 0], [0, 0, 2.1]]}, {"site": "C", "mean": 2.34, "tensor": [[3.12, -0.25, 0], [0.61, 3.36, 0], [0, 0, 0.54]]}, {"site": "O1", "mean": -1.6, "tensor": [[-1.64, -0.52, 0], [-0.83, -2.33, 0], [0, 0, -0.82]]}, {"site": "O2", "mean": -1.67, "tensor": [[-1.62, 0.5, 0], [0.38, -2.46, 0], [0, 0, -0.92]]}, {"site": "O3", "mean": -1.57, "tensor": [[-2.4, -0.18, 0], [0.09, -1.44, 0], [0, 0, -0.88]]}, {"site": "F", "mean": -1.18, "tensor": [[-1.1, 0, -0.09], [0.02, -1.05, -0.02], [-0.02, 0, -1.4]]}]}, "structure": {"cell": {"a": 4.91, "b": 8.521, "c": 9.537}, "sites": [["Ba", "4c", 0.2262, 0.25, 0], ["Cu", "4d", 0.256, 0.5868, 0.25], ["C", "4d", 0.2908, 0.9165, 0.25], ["O", "4d", 0.1185, 0.803, 0.25], ["O", "4d", 0.2105, 0.0577, 0.25], ["O", "4d", 0.4509, 0.3847, 0.25], ["F", "8e", 0.2605, 0.5854, 0.0495]], "relaxed_in": "r²SCAN", "starting_structure": "a measured one from the Crystallography Open Database"}, "ground_state": {"method": "r²SCAN", "program": "dft", "energy_above_hull_meV_per_atom": 0, "magnetic_order": "ferromagnetic", "kind_of_order_is_decided_in_this_method": false}, "notes_on_the_results": {"notes": ["Where the gap without exact exchange is narrow or closed, as it is here, HSE06's electronic permittivity can be far off.", "The remaining notes are on the crystal's structure and ground state.", "The magnetic order is undecided, since the lowest states are too close to rank with confidence.", "Without a U, the gap in r²SCAN of a compound with moments on an open d shell can be several times too narrow."]}, "run_times": {"this_property": ["HSE06 single point (32 atoms, 24 k-points, spin-polarised): 81 s on 16 vCPUs (Intel Xeon).", "HSE06 DFPT permittivity and Born charges with their ground state (32 atoms, 24 k-points, further k-points of its own for the field's response, spin-polarised): 12 min on 32 vCPUs (Intel Xeon).", "Together these used 6.7 vCPU-hours."]}}